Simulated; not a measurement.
{"formula": "CaHAsO4·2H2O", "space_group": "Cc", "property": "phonon spectrum", "method": {"name": "harmonic phonons by finite displacements in r²SCAN+rVV10", "program": "The DFT code for the forces and phonopy 4.13 for the interpolation, with our own scripts for the force constants and sums", "known_error": "In our tests of r²SCAN on insulators without moments, the highest optical frequency at Γ, without any longitudinal shift, was typically 1.3% from the measured one (91 crystals) and the entropy at 298 K 1.2% (62), with nine in ten within about 6 and 4%, but one soft polar mode was 30% too low."}, "notes": ["The force constants are from frozen waves at 6 distinct wavevectors, on a superlattice that is at least 11 Å across.", "The LO–TO splitting is from Born charges and ε∞ found by perturbation theory with r²SCAN.", "The optical frequencies at Γ are without the shift of the longitudinal modes.", "The sums over the modes are given whether or not the crystal survives to each temperature, and leave out anharmonicity and thermal expansion.", "An instability between the calculated wavevectors could be missed, as could a weak one to a uniform strain.", "The Debye temperature is that of a Debye spectrum with the same mean frequency, and can lie far from the usual one, which rests on the sound waves.", "The dispersion's lines are in the reciprocal axes of the conventional cell, and run from Γ up to the wave that doubles the primitive cell. A point with * is interpolated, which is least sure for the lowest branches, and can make a real mode imaginary. At ζ = 0 the longitudinal modes have their shift for that direction.", "Wavevectors q are in the reciprocal axes of the conventional cell. After ≡ comes the shortest equivalent one.", "The remaining notes are on the crystal's structure and ground state.", "The gap in r²SCAN+rVV10 is typically 20 to 30% too narrow, by our tests."], "caution": "Some of these results are doubtful; see the notes after them.", "structure": {"cell": {"a": 6.506, "b": 15.32, "c": 5.922, "beta": 121.09}, "sites": [["Ca", "4a", 0, 0.1714, 0], ["H", "4a", 0.0929, 0.4337, 0.1073], ["H", "4a", 0.2487, 0.0095, 0.3468], ["H", "4a", 0.2353, 0.085, 0.5176], ["H", "4a", 0.2625, 0.4899, 0.7695], ["H", "4a", 0.2982, 0.3344, 0.9051], ["As", "4a", 0.4806, 0.1753, 0.9844], ["O", "4a", 0.0878, 0.2792, 0.3113], ["O", "4a", 0.2363, 0.374, 0.7485], ["O", "4a", 0.2505, 0.0737, 0.3628], ["O", "4a", 0.2514, 0.4466, 0.2585], ["O", "4a", 0.2633, 0.1012, 0.8289], ["O", "4a", 0.374, 0.2494, 0.109]], "relaxed_in": "r²SCAN+rVV10", "starting_structure": "a measured one from the Crystallography Open Database"}, "values": {"has_imaginary_modes": false, "highest_frequency_cm-1": 3605, "optical_frequencies_at_gamma_cm-1": [87, 97, 103, 104, 118, 120, 129, 138, 142, 160, 163, 181, 185, 193, 194, 200, 210, 215, 217, 226, 247, 264, 264, 280, 289, 294, 317, 337, 338, 354, 368, 375, 385, 401, 418, 420, 450, 494, 531, 571, 587, 626, 661, 689, 690, 700, 725, 820, 827, 834, 841, 851, 854, 880, 887, 896, 898, 906, 907, 1213, 1229, 1636, 1667, 1678, 1712, 3003, 3032, 3260, 3274, 3313, 3338, 3519, 3526, 3568, 3576], "highest_longitudinal_frequency_at_gamma_cm-1": 3605, "frequencies_at_zone_boundary_cm-1": {"q = (1, 0, 0) ≡ (0, 1, 0)": [24, 37, 81, 98, 98, 104, 113, 114, 130, 131, 140, 141, 157, 161, 174, 177, 182, 191, 206, 209, 216, 226, 229, 239, 250, 254, 269, 313, 318, 331, 340, 341, 347, 365, 379, 384, 409, 419, 424, 452, 495, 533, 569, 588, 627, 670, 686, 699, 700, 725, 820, 834, 840, 841, 851, 857, 884, 894, 897, 902, 910, 920, 1223, 1228, 1636, 1669, 1679, 1717, 3003, 3055, 3260, 3282, 3313, 3365, 3520, 3538, 3568, 3604], "q = (1/2, 1/2, 0)": [67, 83, 85, 93, 101, 106, 111, 114, 124, 128, 140, 151, 157, 165, 181, 186, 187, 193, 205, 210, 211, 220, 231, 247, 253, 265, 284, 298, 313, 333, 339, 346, 358, 362, 367, 380, 395, 398, 455, 456, 520, 558, 572, 596, 600, 648, 674, 699, 712, 729, 816, 820, 832, 851, 854, 859, 885, 892, 895, 912, 920, 932, 1214, 1214, 1632, 1675, 1684, 1706, 3022, 3029, 3260, 3272, 3311, 3341, 3522, 3530, 3571, 3580], "q = (1/2, 1/2, 1/2)": [69, 83, 89, 97, 103, 111, 114, 120, 124, 130, 141, 145, 162, 166, 178, 193, 204, 205, 206, 211, 216, 221, 227, 238, 248, 260, 280, 299, 306, 324, 336, 343, 348, 364, 376, 378, 387, 417, 425, 460, 549, 550, 592, 595, 632, 634, 695, 702, 716, 720, 819, 826, 829, 836, 844, 853, 871, 877, 887, 906, 922, 945, 1214, 1228, 1664, 1665, 1686, 1687, 3006, 3039, 3269, 3271, 3333, 3339, 3522, 3524, 3571, 3572], "q = (1, 0, 1/2) ≡ (0, 1, 1/2)": [69, 69, 92, 92, 106, 106, 117, 117, 130, 130, 145, 145, 157, 157, 171, 171, 194, 194, 208, 208, 221, 221, 237, 237, 253, 253, 289, 289, 321, 321, 326, 326, 366, 366, 379, 379, 422, 422, 438, 438, 522, 522, 594, 594, 624, 624, 696, 696, 710, 710, 822, 822, 843, 843, 857, 857, 877, 877, 910, 910, 926, 926, 1214, 1214, 1663, 1663, 1688, 1688, 3029, 3029, 3268, 3268, 3335, 3335, 3528, 3528, 3575, 3575], "q = (0, 0, 1/2)": [85, 85, 90, 90, 104, 104, 117, 117, 130, 130, 145, 145, 151, 151, 170, 170, 195, 195, 206, 206, 217, 217, 239, 239, 250, 250, 289, 289, 324, 324, 341, 341, 361, 361, 385, 385, 418, 418, 437, 437, 522, 522, 594, 594, 624, 624, 695, 695, 712, 712, 822, 822, 844, 844, 858, 858, 876, 876, 910, 910, 925, 925, 1214, 1214, 1663, 1663, 1687, 1687, 3030, 3030, 3267, 3267, 3335, 3335, 3526, 3526, 3575, 3575]}, "dispersion_cm-1": {"(ζ, 0, 0)": {"ζ = 0": [0, 0, 0, 87, 99, 104, 104, 118, 121, 129, 139, 142, 163, 173, 181, 185, 193, 194, 200, 212, 215, 217, 226, 247, 264, 280, 289, 291, 296, 317, 337, 342, 354, 368, 385, 392, 401, 418, 437, 450, 521, 531, 577, 587, 626, 661, 689, 698, 700, 740, 822, 827, 834, 846, 851, 858, 880, 887, 898, 898, 906, 945, 1213, 1230, 1636, 1667, 1681, 1712, 3019, 3032, 3260, 3274, 3313, 3338, 3522, 3526, 3576, 3579], "ζ = 1/2*": [73, 74, 87, 97, 101, 106, 111, 112, 122, 126, 142, 149, 160, 164, 181, 185, 189, 192, 205, 207, 217, 223, 232, 237, 253, 266, 285, 300, 321, 324, 341, 341, 359, 360, 375, 377, 394, 398, 455, 455, 520, 558, 572, 596, 600, 648, 674, 699, 712, 730, 816, 820, 831, 852, 853, 860, 884, 894, 894, 911, 921, 932, 1214, 1214, 1632, 1675, 1684, 1706, 3023, 3028, 3260, 3272, 3311, 3341, 3522, 3530, 3571, 3580], "ζ = 1": [24, 37, 81, 98, 98, 104, 113, 114, 130, 131, 140, 141, 157, 161, 174, 177, 182, 191, 206, 209, 216, 226, 229, 239, 250, 254, 269, 313, 318, 331, 340, 341, 347, 365, 379, 384, 409, 419, 424, 452, 495, 533, 569, 588, 627, 670, 686, 699, 700, 725, 820, 834, 840, 841, 851, 857, 884, 894, 897, 902, 910, 920, 1223, 1228, 1636, 1669, 1679, 1717, 3003, 3055, 3260, 3282, 3313, 3365, 3520, 3538, 3568, 3604]}, "(0, ζ, 0)": {"ζ = 0": [0, 0, 0, 88, 97, 103, 104, 118, 120, 129, 138, 143, 160, 163, 181, 185, 194, 199, 206, 210, 216, 217, 230, 247, 264, 277, 280, 291, 294, 317, 337, 338, 366, 374, 375, 385, 403, 420, 425, 456, 494, 532, 571, 588, 626, 668, 690, 690, 705, 725, 820, 834, 841, 844, 854, 858, 880, 893, 896, 905, 907, 922, 1222, 1229, 1636, 1669, 1678, 1717, 3003, 3057, 3260, 3282, 3313, 3365, 3519, 3538, 3568, 3605], "ζ = 1/2*": [17, 25, 61, 86, 98, 100, 113, 116, 125, 128, 136, 146, 159, 161, 181, 183, 185, 199, 205, 211, 214, 217, 232, 243, 258, 260, 273, 303, 311, 321, 332, 347, 361, 364, 376, 387, 406, 420, 425, 454, 494, 532, 570, 588, 626, 669, 687, 694, 703, 725, 820, 834, 841, 842, 852, 858, 882, 894, 896, 903, 909, 921, 1223, 1228, 1636, 1669, 1678, 1717, 3003, 3056, 3260, 3282, 3313, 3365, 3519, 3538, 3568, 3604], "ζ = 1": [24, 37, 81, 98, 98, 104, 113, 114, 130, 131, 140, 141, 157, 161, 174, 177, 182, 191, 206, 209, 216, 226, 229, 239, 250, 254, 269, 313, 318, 331, 340, 341, 347, 365, 379, 384, 409, 419, 424, 452, 495, 533, 569, 588, 627, 670, 686, 699, 700, 725, 820, 834, 840, 841, 851, 857, 884, 894, 897, 902, 910, 920, 1223, 1228, 1636, 1669, 1679, 1717, 3003, 3055, 3260, 3282, 3313, 3365, 3520, 3538, 3568, 3604]}, "(0, 0, ζ)": {"ζ = 0": [0, 0, 0, 87, 98, 103, 104, 118, 120, 129, 139, 142, 161, 163, 181, 185, 193, 197, 200, 212, 215, 224, 226, 253, 264, 275, 281, 289, 295, 317, 337, 346, 354, 368, 384, 401, 415, 418, 430, 450, 502, 531, 571, 587, 629, 661, 689, 700, 706, 725, 823, 827, 834, 845, 851, 868, 880, 887, 898, 906, 907, 923, 1213, 1229, 1638, 1667, 1680, 1712, 3032, 3035, 3265, 3274, 3331, 3338, 3522, 3526, 3576, 3577], "ζ = 1/4*": [45, 45, 71, 95, 104, 106, 112, 118, 125, 128, 142, 144, 157, 160, 176, 182, 188, 188, 205, 205, 214, 217, 234, 249, 258, 264, 287, 291, 301, 329, 334, 349, 353, 365, 379, 398, 413, 420, 436, 444, 510, 529, 584, 588, 621, 648, 693, 703, 703, 720, 823, 824, 837, 848, 856, 862, 878, 879, 903, 910, 916, 926, 1212, 1223, 1647, 1667, 1680, 1704, 3030, 3033, 3265, 3271, 3332, 3337, 3524, 3526, 3575, 3577], "ζ = 1/2": [85, 85, 90, 90, 104, 104, 117, 117, 130, 130, 145, 145, 151, 151, 170, 170, 195, 195, 206, 206, 217, 217, 239, 239, 250, 250, 289, 289, 324, 324, 341, 341, 361, 361, 385, 385, 418, 418, 437, 437, 522, 522, 594, 594, 624, 624, 695, 695, 712, 712, 822, 822, 844, 844, 858, 858, 876, 876, 910, 910, 925, 925, 1214, 1214, 1663, 1663, 1687, 1687, 3030, 3030, 3267, 3267, 3335, 3335, 3526, 3526, 3575, 3575]}}, "density_of_states": {"bin_width_cm-1": 200, "percent_of_modes": [23, 24, 9, 8, 15, 0, 3, 0, 5, 0, 0, 0, 0, 0, 0, 3, 5, 5, 0]}, "mean_frequency_cm-1": 880, "mean_frequency_by_element_cm-1": {"Ca": 216, "H": 1671, "As": 322, "O": 424}, "debye_temperature_of_the_mean_frequency_K": 1688, "widest_gap_cm-1": 1286, "branch_groups": [{"branches": 40, "range_cm-1": [0, 462], "kinetic_energy_percent": {"O": 69, "Ca": 15, "As": 12}}, {"branches": 2, "range_cm-1": [494, 558], "kinetic_energy_percent": {"H": 91}}, {"branches": 8, "range_cm-1": [569, 740], "kinetic_energy_percent": {"H": 71, "O": 24}}, {"branches": 12, "range_cm-1": [814, 950], "kinetic_energy_percent": {"H": 48, "O": 44}}, {"branches": 2, "range_cm-1": [1212, 1230], "kinetic_energy_percent": {"H": 92}}, {"branches": 4, "range_cm-1": [1632, 1717], "kinetic_energy_percent": {"H": 94}}, {"branches": 2, "range_cm-1": [3003, 3057], "kinetic_energy_percent": {"H": 94}}, {"branches": 2, "range_cm-1": [3259, 3282], "kinetic_energy_percent": {"H": 94}}, {"branches": 2, "range_cm-1": [3311, 3365], "kinetic_energy_percent": {"H": 94}}, {"branches": 2, "range_cm-1": [3519, 3538], "kinetic_energy_percent": {"H": 96}}, {"branches": 2, "range_cm-1": [3568, 3605], "kinetic_energy_percent": {"H": 93}}], "zero_point_energy_meV_per_atom": 163.6, "vibrational_free_energy_meV_per_atom": {"50 K": 163, "100 K": 162, "200 K": 155, "298 K": 142, "600 K": 77, "1000 K": -55}, "vibrational_entropy_J_per_K_mol_atoms": {"50 K": 1.1, "100 K": 3.9, "200 K": 9.8, "298 K": 14.8, "600 K": 26.3, "1000 K": 36.4}, "isochoric_heat_capacity_J_per_K_mol_atoms": {"50 K": 2.4, "100 K": 6.2, "200 K": 11.0, "298 K": 14.0, "600 K": 18.5, "1000 K": 20.9}, "isochoric_specific_heat_at_298_K_J_per_g_K": 0.845, "mean_on_site_force_constant_N_per_m": {"Ca": 133, "H": 250, "As": 819, "O": 380}, "rms_displacement_along_one_axis_at_298_K_Å": {"Ca": 0.099, "H": 0.175, "As": 0.091, "O": 0.128}, "rms_displacement_along_one_axis_at_0_K_Å": {"Ca": 0.05, "H": 0.138, "As": 0.039, "O": 0.069}, "rms_displacement_by_axis_at_298_K_Å": {"Ca": {"a": 0.099, "b": 0.099, "c": 0.1}, "H": {"a": 0.194, "b": 0.16, "c": 0.186}, "As": {"a": 0.087, "b": 0.09, "c": 0.091}, "O": {"a": 0.138, "b": 0.115, "c": 0.139}}}, "ground_state": {"method": "r²SCAN+rVV10", "program": "dft", "energy_above_hull_meV_per_atom": 1, "magnetic_order": "none"}, "notes_on_the_results": {"notes": ["The zone's boundary is listed only where a wave doubles the cell. The softest mode there has 45% of its kinetic energy on O, 34% on As and 19% on Ca, and moves the atoms mostly along a.", "The displacements are rough, since they rest on long waves that slide layers, chains or molecules past one another.", "The remaining notes are on the crystal's structure and ground state.", "Learned potentials relaxed some other structures of this formula and put them higher, and DFT didn't calculate them, so one may still be lower."]}, "run_times": {"this_property": ["r²SCAN+rVV10 single point (26 atoms, 48 k-points): 23 s on 4 vCPUs (AMD EPYC).", "r²SCAN+rVV10 single point, 351 runs: from 5 s (26 atoms, 48 k-points) to 21 s (52 atoms, 24 k-points) on 16 vCPUs, summing to 72 min.", "r²SCAN DFPT permittivity and Born charges with their ground state (26 atoms, 40 k-points, further k-points of its own for the field's response): 18 s on 16 vCPUs (AMD EPYC).", "phonopy, phonon spectrum and thermal properties from given force constants (26 atoms): 15 s on 4 vCPUs (AMD EPYC).", "phonopy, phonon density of states from given force constants (26 atoms): 7 s on 4 vCPUs (AMD EPYC).", "phonopy, phonon dispersion from given force constants (26 atoms): 2 s on 4 vCPUs (AMD EPYC).", "Together these used 19 vCPU-hours."]}}